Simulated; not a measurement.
{"formula": "Cs2PdH4", "space_group": "P4_2/mnm", "property": "surface energy and band edges", "of": {"face": "(2 0 1)", "termination": "H, with half a plane of Cs at 0.38 Å, H at 0.55 Å and Pd at 1.10 Å beneath it as cut"}, "method": {"name": "r²SCAN+rVV10 on a slab, with HSE06 for the band edges that are marked so", "program": "dft", "known_error": "In our tests on ten faces, ionisation energies were on average 0.4 eV off in HSE06 and 0.8 in r²SCAN, and up to 1.1 and 1.7 too low (MgO), and seven faces' affinities 0.3 and 0.4 eV off on average, and up to 0.9 and 1.2; the surface energy is untested."}, "notes": ["The band edges are the crystal's own, and leave out the face's states in the gap.", "The cut isn't flat, but goes round some atoms.", "The cut breaks 14.1 Cs–H (3.12 Å) bonds per nm², for the two new faces together.", "The slab is bare and stoichiometric. A learned potential (PET-OMat) chose its cut and starting positions, from which r²SCAN+rVV10 relaxed it, with its middle held. A reconstruction may have been missed.", "The remaining notes are on the crystal's structure and ground state.", "The gap in r²SCAN+rVV10 is typically 20 to 30% too narrow, by our tests."], "values": {"surface_energy_J_per_m2": 0.22, "ionisation_energy_eV": 4.4, "electron_affinity_eV": 1.27, "ionisation_energy_hse06_eV": 5.08, "electron_affinity_hse06_eV": 0.86, "gap_at_face_eV": 2.78, "filled_surface_states_above_valence_top_eV": 0.36, "tensile_surface_stress_averaged_over_directions_N_per_m": 0.2, "outer_atoms_move_out_from_slab_middle_A": {"H": -0.12}}, "structure": {"cell": {"a": 6.137, "c": 8.741}, "sites": [["Cs", "4d", 0, 0.5, 0.25], ["Pd", "2a", 0, 0, 0], ["H", "4e", 0, 0, 0.1885], ["H", "4f", 0.19, 0.19, 0]], "relaxed_in": "r²SCAN+rVV10", "starting_structure": "a calculated one from the Materials Project", "slab": {"atoms": 84, "thickness_A": 17.4, "surface_cell": {"a": 6.14, "b": 18.53, "gamma": 90.0}}}, "ground_state": {"method": "r²SCAN+rVV10", "program": "dft", "energy_above_hull_meV_per_atom": 0, "magnetic_order": "none"}, "run_times": {"this_property": ["The learned potential PET-OMat, first guess at the structure, which DFT may not use (14 atoms): 11 s on 4 vCPUs (AMD EPYC).", "The learned potential PET-OMat, screening and relaxations of candidate slabs, 3 runs (at most 128 atoms): from 39 s (1 face) to 7.8 min (12 faces) on 16 vCPUs (AMD EPYC), summing to 10 min.", "r²SCAN+rVV10 relaxation in a fixed cell, 6 runs (cell with vacuum): from 17 s (28 atoms, 6 k-points, 4 steps) to 41 s (84 atoms, 3 k-points, 4 steps) on 16 vCPUs (AMD EPYC), summing to 2.5 min.", "r²SCAN+rVV10 single point, 8 runs (cell with vacuum): from 10 s (28 atoms, 12 k-points) to 30 s (84 atoms, 8 k-points) on 16 vCPUs (AMD EPYC), summing to 2.6 min.", "r²SCAN+rVV10 single point, 4 runs: from 9 s (14 atoms, 48 k-points) to 20 s (28 atoms, 4 k-points, cell with vacuum) on 4 vCPUs (AMD EPYC), summing to 52 s.", "r²SCAN+rVV10 single point with band energies, 3 runs (cell with vacuum): from 37 s (42 atoms, 12 k-points, bands at 16 k-points) to 90 s (84 atoms, 8 k-points, bands at 10 k-points) on 16 vCPUs (AMD EPYC), summing to 2.8 min.", "r²SCAN+rVV10 single point with band energies, 2 runs (14 atoms, bands at 1 k-point): 8 s (3×3×3 k-mesh) and 8 s (32 k-points) on 4 vCPUs (AMD EPYC).", "HSE06 single point with band energies (14 atoms, 3×3×3 k-mesh, bands at 3 k-points): 10 s on 16 vCPUs (AMD EPYC).", "HSE06 single point, 3 runs (cell with vacuum): from 25 s (28 atoms, 4 k-points) to 65 s (42 atoms, 4 k-points) on 16 vCPUs (AMD EPYC), summing to 2.3 min.", "Together these used 5.6 vCPU-hours.", "These runs were for 3 cuts of its faces together."]}}